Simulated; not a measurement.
{"formula": "Pd6Ag2Sn", "space_group": "C2/m", "property": "plasma frequency and Fermi velocity", "method": {"name": "r²SCAN", "program": "The DFT code and BoltzTraP2 26.3.1", "known_error": "In our tests on 28 metals, its plasma frequencies missed the measured ones by 13% in the median and were mostly too high, most of all in the magnets Fe and FeSn, at 1.7 and 2.6 times the measured."}, "notes": ["BoltzTraP2 interpolated the bands from 2835 irreducible k-points. The sums over the Fermi surface are at 300 K, without spin–orbit coupling. The plasma frequency is Drude's, unscreened. All electrons are taken to have one mean free path λ, which isn't calculated. Correlations that make electrons heavier are left out."], "structure": {"cell": {"a": 7.527, "b": 4.661, "c": 8.255, "beta": 96.33}, "sites": [["Pd", "4i", 0.001, 0, 0.673], ["Pd", "4i", 0.3324, 0, 0.8953], ["Pd", "4i", 0.3328, 0, 0.2287], ["Ag", "4i", 0.3329, 0, 0.5602], ["Sn", "2a", 0, 0, 0]], "relaxed_in": "r²SCAN", "starting_structure": "a calculated one from the Alexandria database"}, "values": {"plasma_frequency_eV": 4.85, "rms_fermi_velocity_1e5_m_per_s": 6.33, "resistivity_times_mean_free_path_1e-16_ohm_m2": 14.2, "lowest_plasma_frequency_eV": 4.41, "highest_plasma_frequency_eV": 5.16, "resistivity_times_mean_free_path_along_best_axis_1e-16_ohm_m2": 12.8, "resistivity_times_mean_free_path_along_worst_axis_1e-16_ohm_m2": 16.3}, "ground_state": {"method": "r²SCAN", "program": "dft", "energy_above_hull_meV_per_atom": 30, "magnetic_order": "none"}, "notes_on_the_results": {"notes": ["The plasma frequency is 5.16 eV at 2° from c, 4.93 along b and 4.41 at 2° from the normal to the bc plane, with a root mean square of 4.85. On their own k-mesh, these sums have 0.36 states per eV and atom at the Fermi level.", "The resistivity times λ is 12.8 × 10⁻¹⁶ Ω m² along b, 14.0 at 4° from c and 16.3 at 4° from the normal to the bc plane, with a harmonic mean of 14.2."]}, "run_times": {"this_property": ["r²SCAN single point with band energies, 10 runs (9 atoms, 324 k-points): from 10 s (bands at 320 k-points) to 42 s (bands at 945 k-points) on 16 vCPUs, summing to 4.5 min.", "BoltzTraP2, band interpolation and Boltzmann transport, 4 runs (9 atoms): from 11 s (7 bands, 143 irreducible k-points) to 44 s (7 bands, 2,835 irreducible k-points) on 4 vCPUs (AMD EPYC), summing to 80 s.", "Together these used 77 vCPU-minutes."]}}